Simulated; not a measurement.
{"formula": "La2Zn3Ga4Al", "space_group": "P-4m2", "property": "plasma frequency and Fermi velocity", "method": {"name": "r²SCAN", "program": "The DFT code and BoltzTraP2 26.3.1", "known_error": "In our tests on 28 metals, its plasma frequencies missed the measured ones by 13% in the median and were mostly too high, most of all in the magnets Fe and FeSn, at 1.7 and 2.6 times the measured."}, "notes": ["BoltzTraP2 interpolated the bands from 4464 irreducible k-points. The sums over the Fermi surface are at 300 K, without spin–orbit coupling. The plasma frequency is Drude's, unscreened. All electrons are taken to have one mean free path λ, which isn't calculated. Correlations that make electrons heavier are left out."], "values": {"plasma_frequency_eV": 3.93, "rms_fermi_velocity_1e5_m_per_s": 6.69, "resistivity_times_mean_free_path_1e-16_ohm_m2": 24.2, "lowest_plasma_frequency_eV": 2.37, "highest_plasma_frequency_eV": 4.51, "resistivity_times_mean_free_path_along_best_axis_1e-16_ohm_m2": 19.5, "resistivity_times_mean_free_path_along_worst_axis_1e-16_ohm_m2": 46.4}, "structure": {"cell": {"a": 4.285, "c": 10.696}, "sites": [["La", "2g", 0, 0.5, 0.2523], ["Zn", "1a", 0, 0, 0], ["Zn", "2g", 0, 0.5, 0.6314], ["Ga", "1c", 0.5, 0.5, 0.5], ["Ga", "1d", 0, 0, 0.5], ["Ga", "2g", 0, 0.5, 0.8621], ["Al", "1b", 0.5, 0.5, 0]], "relaxed_in": "r²SCAN", "starting_structure": "a calculated one from the Alexandria database"}, "ground_state": {"method": "r²SCAN", "program": "dft", "energy_above_hull_meV_per_atom": 1, "magnetic_order": "none"}, "notes_on_the_results": {"notes": ["The plasma frequency is 4.51 eV in the ab plane and 2.37 along c, with a root mean square of 3.93. On their own k-mesh, these sums have 0.26 states per eV and atom at the Fermi level.", "The resistivity times λ is 19.5 × 10⁻¹⁶ Ω m² in the ab plane and 46.4 along c, with a harmonic mean of 24.2."]}, "run_times": {"this_property": ["r²SCAN single point with band energies (10 atoms, 256 k-points, bands at 50 k-points): 21 s on 4 vCPUs (AMD EPYC).", "r²SCAN single point with band energies, 11 runs (10 atoms, 256 k-points): from 12 s (bands at 112 k-points) to 86 s (bands at 2,232 k-points) on 16 vCPUs (AMD EPYC), summing to 6.2 min.", "BoltzTraP2, band interpolation and Boltzmann transport, 5 runs (10 atoms): from 6 s (5 bands, 50 irreducible k-points) to 28 s (6 bands, 1,672 irreducible k-points) on 4 vCPUs (Intel Xeon), summing to 60 s.", "BoltzTraP2, band interpolation and Boltzmann transport (10 atoms, 6 bands, 4,464 irreducible k-points): 1.7 min on 32 vCPUs (AMD EPYC).", "Together these used 2.7 vCPU-hours."]}}